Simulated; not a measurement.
{"formula": "BiGaWO6", "space_group": "P-31c", "property": "phonon spectrum", "method": {"name": "harmonic phonons by finite displacements in r²SCAN", "program": "Our DFT code for the forces and phonopy 4.13 for the interpolation, with our own scripts for the force constants and sums", "known_error": "In our tests of r²SCAN, 11 of 136 crystals with a measured structure had an imaginary mode, and in 7 crystals whose lowest mode was at 20i to 73i cm⁻¹, VASP's lay within 9 cm⁻¹ of it."}, "notes": ["The force constants are from frozen waves at 8 distinct wavevectors, on a superlattice that is at least 17 Å across.", "The LO–TO splitting is from Born charges and ε∞ found by perturbation theory in our DFT code with r²SCAN.", "The zone's boundary is listed only where a wave doubles the cell.", "The dispersion's lines are in the reciprocal axes of the conventional cell, and run from Γ up to the wave that doubles the primitive cell. A point with * is interpolated, which is least sure for the lowest branches, and can make a real mode imaginary. At ζ = 0 the longitudinal modes have their shift for that direction.", "A negative frequency is an imaginary one.", "The vibrations are calculated without spin–orbit coupling, which can shift them with such heavy atoms.", "The remaining notes are on the crystal's structure and ground state.", "The gap in r²SCAN is typically 20 to 30% too narrow, by our tests.", "With spin–orbit coupling a gap in r²SCAN is usually too narrow, so it needn't be nearer the real one than the gap without."], "caution": "Some of these results are doubtful; see the notes after them.", "values": {"has_imaginary_modes": true, "most_imaginary_frequency_cm-1": -79, "most_imaginary_at": "Γ", "highest_frequency_cm-1": 796, "optical_frequencies_at_gamma_cm-1": [-79, 48, 48, 82, 82, 89, 89, 93, 117, 123, 143, 179, 179, 193, 216, 216, 238, 238, 252, 252, 273, 273, 284, 284, 287, 298, 298, 307, 352, 383, 402, 402, 461, 461, 482, 482, 487, 540, 540, 550, 550, 550, 589, 589, 591, 594, 627, 627, 719, 789, 794], "frequencies_at_zone_boundary_cm-1": {"M": [-48, 8, 38, 46, 64, 71, 81, 92, 95, 103, 104, 134, 156, 157, 158, 193, 203, 212, 218, 220, 231, 249, 261, 275, 279, 288, 293, 302, 334, 339, 355, 362, 377, 414, 429, 442, 452, 477, 501, 507, 523, 524, 550, 552, 563, 588, 595, 610, 629, 636, 688, 697, 789, 796], "A": [39, 39, 39, 39, 72, 72, 88, 88, 88, 88, 102, 102, 151, 151, 197, 197, 197, 197, 246, 246, 246, 246, 256, 256, 280, 280, 280, 280, 337, 337, 351, 351, 351, 351, 469, 469, 469, 469, 489, 489, 544, 544, 544, 544, 593, 593, 612, 612, 612, 612, 715, 715, 792, 792], "L": [53, 53, 54, 54, 58, 58, 80, 80, 107, 107, 118, 118, 160, 160, 168, 168, 210, 210, 231, 231, 251, 251, 264, 264, 282, 282, 296, 296, 343, 343, 379, 379, 397, 397, 410, 410, 460, 460, 505, 505, 531, 531, 537, 537, 574, 574, 604, 604, 638, 638, 691, 691, 793, 793]}, "dispersion_cm-1": {"(ζ, 0, 0)": {"ζ = 0": [-79, 0, 0, 0, 48, 63, 82, 89, 89, 93, 117, 122, 123, 143, 179, 181, 193, 216, 216, 238, 252, 252, 259, 273, 274, 284, 284, 287, 298, 307, 352, 383, 402, 402, 407, 461, 482, 482, 487, 534, 540, 540, 550, 550, 589, 589, 591, 594, 627, 627, 707, 719, 789, 794], "ζ = 1/4*": [-26, 31, 47, 63, 68, 76, 88, 90, 94, 102, 105, 120, 122, 125, 162, 184, 191, 214, 222, 253, 254, 261, 264, 276, 278, 284, 293, 301, 323, 331, 339, 371, 387, 402, 420, 439, 460, 478, 485, 524, 524, 542, 545, 568, 569, 596, 599, 609, 611, 636, 701, 702, 791, 793], "ζ = 1/2": [-48, 8, 38, 46, 64, 71, 81, 92, 95, 103, 104, 134, 156, 157, 158, 193, 203, 212, 218, 220, 231, 249, 261, 275, 279, 288, 293, 302, 334, 339, 355, 362, 377, 414, 429, 442, 452, 477, 501, 507, 523, 524, 550, 552, 563, 588, 595, 610, 629, 636, 688, 697, 789, 796]}, "(ζ, ζ, 0)": {"ζ = 0": [-79, 0, 0, 0, 48, 63, 82, 89, 89, 93, 117, 122, 123, 143, 179, 181, 193, 216, 216, 238, 252, 252, 259, 273, 274, 284, 284, 287, 298, 307, 352, 383, 402, 402, 407, 461, 482, 482, 487, 534, 540, 540, 550, 550, 589, 589, 591, 594, 627, 627, 707, 719, 789, 794], "ζ = 1/3": [36, 36, 36, 69, 69, 69, 98, 98, 98, 110, 122, 122, 153, 153, 170, 187, 211, 211, 224, 224, 236, 257, 257, 281, 283, 283, 298, 298, 343, 355, 373, 377, 377, 415, 415, 416, 457, 460, 490, 490, 519, 533, 533, 555, 588, 588, 597, 597, 647, 647, 677, 686, 793, 793], "ζ = 1/2": [-48, 8, 38, 46, 64, 71, 81, 92, 95, 103, 104, 134, 156, 157, 158, 193, 203, 212, 218, 220, 231, 249, 261, 275, 279, 288, 293, 302, 334, 339, 355, 362, 377, 414, 429, 442, 452, 477, 501, 507, 523, 524, 550, 552, 563, 588, 595, 610, 629, 636, 688, 697, 789, 796]}, "(0, 0, ζ)": {"ζ = 0": [0, 0, 0, 48, 48, 82, 82, 89, 89, 93, 103, 123, 143, 144, 179, 179, 216, 216, 238, 238, 245, 252, 252, 273, 273, 284, 284, 287, 298, 298, 307, 352, 402, 402, 461, 461, 482, 482, 487, 490, 540, 540, 550, 550, 589, 589, 591, 594, 627, 627, 711, 719, 789, 794], "ζ = 1/4*": [23, 23, 38, 48, 48, 83, 83, 90, 90, 91, 103, 111, 147, 149, 185, 185, 210, 210, 241, 241, 247, 250, 250, 273, 277, 277, 283, 283, 313, 313, 321, 348, 388, 388, 463, 463, 477, 477, 488, 490, 541, 541, 548, 548, 592, 594, 597, 597, 623, 623, 713, 718, 790, 793], "ζ = 1/2": [39, 39, 39, 39, 72, 72, 88, 88, 88, 88, 102, 102, 151, 151, 197, 197, 197, 197, 246, 246, 246, 246, 256, 256, 280, 280, 280, 280, 337, 337, 351, 351, 351, 351, 469, 469, 469, 469, 489, 489, 544, 544, 544, 544, 593, 593, 612, 612, 612, 612, 715, 715, 792, 792]}}, "density_of_states": {"bin_width_cm-1": 40, "percent_of_modes": [2, 8, 10, 5, 5, 6, 9, 6, 5, 5, 4, 4, 4, 6, 6, 5, 1, 3, 0, 4], "percent_imaginary": 1.4}, "mean_frequency_cm-1": null, "zero_point_energy_meV_per_atom": null, "vibrational_entropy_J_per_K_mol_atoms": null, "isochoric_heat_capacity_J_per_K_mol_atoms": null}, "structure": {"cell": {"a": 5.157, "c": 9.907}, "sites": [["Bi", "2b", 0, 0, 0], ["Ga", "2c", "1/3", "2/3", 0.25], ["W", "2d", "2/3", "1/3", 0.25], ["O", "12i", 0.0078, 0.3763, 0.642]], "relaxed_in": "r²SCAN", "starting_structure": "a calculated one from the Alexandria database"}, "ground_state": {"method": "r²SCAN", "program": "our DFT code", "energy_above_hull_meV_per_atom": 57, "magnetic_order": "none"}, "notes_on_the_results": {"notes": ["There are imaginary modes at 4 of the 8 wavevectors that were calculated. The lowest calculated mode is 79i cm⁻¹ at Γ. It has 45% of its kinetic energy on Ga, 26% on O and 24% on Bi, and moves the atoms mostly along c. Ga moves furthest. So the crystal would distort at 0 K, unless zero-point motion prevents it. Heat can make such a structure stable, which harmonic phonons can't show.", "The optical frequencies at Γ are without the shift of the longitudinal modes, which takes none above the highest.", "The sums over the modes don't count as values, since they need every mode to be real. With every imaginary mode, which is 1.4% of all, taken as a real one of the same size, the sums over the zone give a mean frequency of 339 cm⁻¹, a zero-point energy of 63.1 meV per atom, and at 298 K an entropy of 23.1 and a heat capacity of 19.3 J/(K·mol of atoms). The lowest gap in the spectrum runs from 649 to 660 cm⁻¹."]}, "run_times": {"this_property": ["Our DFT code, r²SCAN single point (18 atoms, 144 k-points): 45 s on 4 vCPUs (Intel Xeon).", "Our DFT code, r²SCAN single point, 90 runs: from 15 s (18 atoms, 144 k-points) to 7.4 min (108 atoms, 24 k-points) on 16 vCPUs, summing to 3.7 h.", "Our DFT code, r²SCAN DFPT permittivity and Born charges with their ground state (18 atoms, 75 k-points, further k-points of its own for the field's response): 26 s on 16 vCPUs (Intel Xeon).", "phonopy, phonon spectrum and thermal properties from given force constants (18 atoms): 17 s on 4 vCPUs (Intel Xeon).", "phonopy, phonon density of states from given force constants (18 atoms): 7 s on 4 vCPUs (Intel Xeon).", "phonopy, phonon dispersion from given force constants (18 atoms): 2 s on 4 vCPUs (Intel Xeon).", "Together these used 60 vCPU-hours."]}}